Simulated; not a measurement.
{"formula": "SrMgCr2O8", "space_group": "P-3m1", "property": "Seebeck coefficient against doping and temperature", "of": {"carriers": "holes"}, "method": {"name": "Boltzmann equation at a constant relaxation time, on HSE06's bands with spin–orbit coupling, as our own script fitted them to its levels and r²SCAN's", "program": "The DFT code and BoltzTraP2 26.3.1", "known_error": "In our only tests with gaps over 1 eV in r²SCAN, on three oxides and TiCoSb, whose gaps reach 2.2 eV, it fell short of all 14 measured coefficients, typically by a third."}, "notes": ["BoltzTraP2 interpolated the bands from 115 k-points that symmetry leaves distinct, and misses further points near the edges by about 1 meV.", "Each mass is that of one parabolic band with as many holes and the same conductivity or Seebeck coefficient.", "While one sign of carrier conducts, the coefficient depends on how the relaxation time changes with energy, and not on its length. The second set of values has scattering in proportion to the density of states, which in doped crystals missed measurements by more, nearly always falling short, and sometimes had the wrong sign.", "Doping only moves the Fermi level in the static crystal's bands, which is crude at 10²¹ per cm³. Phonon drag and polarons are left out, and whether the crystal can be so doped or so heated isn't calculated.", "The remaining notes are on the crystal's structure and ground state.", "In a chromate or an alkali metal's vanadate, the gap in r²SCAN can be too wide, as four were by 15 to 23% in our tests."], "caution": "Some of these results are doubtful; see the notes after them.", "structure": {"cell": {"a": 5.418, "c": 6.842}, "sites": [["Sr", "1a", 0, 0, 0], ["Mg", "1b", 0, 0, 0.5], ["Cr", "2d", "1/3", "2/3", 0.2312], ["O", "2d", "1/3", "2/3", 0.9947], ["O", "6i", 0.1671, 0.8329, 0.3063]], "relaxed_in": "r²SCAN", "starting_structure": "a calculated one from the Alexandria database"}, "values": {"net_doping_per_cm3": [1e+18, 1e+19, 1e+20, 1e+21], "seebeck_coefficient_microvolt_per_K": {"300 K": [634, 436, 238, 64], "600 K": [704, 506, 308, 127], "900 K": [754, 556, 359, 173]}, "seebeck_coefficient_with_scattering_by_density_of_states_microvolt_per_K": {"300 K": [620, 422, 226, 38], "600 K": [673, 475, 276, 77], "900 K": [706, 508, 310, 112]}, "seebeck_coefficient_by_axis_microvolt_per_K": {"a": {"300 K": [634, 436, 238, 64], "600 K": [703, 505, 307, 125], "900 K": [752, 554, 357, 169]}, "c": {"300 K": [584, 387, 197, 164], "600 K": [896, 701, 516, 371], "900 K": [995, 798, 599, 389]}}, "conductivity_over_relaxation_time_1e18_per_ohm_m_s": {"300 K": [0.013, 0.13, 1.3, 12], "600 K": [0.012, 0.12, 1.2, 11], "900 K": [0.01, 0.1, 1.0, 9.3]}, "conductivity_over_relaxation_time_by_axis_1e18_per_ohm_m_s": {"a": {"300 K": [0.02, 0.19, 1.9, 17], "600 K": [0.018, 0.18, 1.8, 16], "900 K": [0.015, 0.15, 1.5, 14]}, "c": {"300 K": [8.2e-05, 0.00081, 0.0071, 0.051], "600 K": [0.00011, 0.0011, 0.011, 0.18], "900 K": [0.00028, 0.0028, 0.029, 0.41]}}, "fermi_level_below_the_valence_band_top_eV": {"300 K": [-0.14, -0.08, -0.01, 0.11], "600 K": [-0.31, -0.2, -0.07, 0.09], "900 K": [-0.52, -0.34, -0.16, 0.06]}, "conductivity_mass_in_electron_masses": {"300 K": [2.2, 2.2, 2.2, 2.4], "600 K": [2.4, 2.4, 2.4, 2.7], "900 K": [2.7, 2.7, 2.8, 3.0]}, "seebeck_mass_in_electron_masses": {"300 K": [3.0, 3.0, 2.9, 2.2], "600 K": [2.5, 2.5, 2.5, 2.4], "900 K": [2.5, 2.5, 2.5, 2.5]}, "highest_power_factor_over_relaxation_time_1e10_W_per_m_K2_s": {"300 K": 8.3, "600 K": 18, "900 K": 28}, "doping_at_that_power_factor_per_cm3": {"300 K": 2e+20, "600 K": 6e+20, "900 K": 1e+21}, "seebeck_coefficient_at_that_power_factor_microvolt_per_K": {"300 K": 170, "600 K": 158, "900 K": 173}, "gap_of_these_bands_eV": 3.93}, "ground_state": {"method": "r²SCAN", "program": "dft", "energy_above_hull_meV_per_atom": 22, "magnetic_order": "none"}, "notes_on_the_results": {"notes": ["The bands are r²SCAN's, corrected by a fit to HSE06's own levels at 53 k-points. Near the edges the fit misses a point that is left out of it by about 1 meV, on average.", "The bands have a gap of 3.93 eV, against a gap of 2.82 eV in r²SCAN with spin–orbit coupling.", "Within 0.3 eV of their top, the valence bands have maxima at Γ (one valley) and at A (one valley, 0.18 eV lower). Valleys with a barrier of under 15 meV between them count as one.", "The values without an axis are for grains of all orientations side by side. It can conduct under 5% as well along c as it does at best, so the coefficient there is of little use.", "The highest power factor is sought among the dopings of 10¹⁷ to 10²¹ per cm³ that give the coefficient the carriers' own sign, and leave the Fermi level within 0.5 eV of the gap. At 900 K it is still rising at one of those limits."]}, "run_times": {"this_property": ["r²SCAN+SOC single point with band energies, 3 runs (12 atoms, 72 k-points): from 8 s (bands at 6 k-points) to 27 s (bands at 113 k-points) on 16 vCPUs (Intel Xeon), summing to 50 s.", "r²SCAN+SOC single point with band energies (12 atoms, 72 k-points, bands at 4 k-points): 18 s on 4 vCPUs (Intel Xeon).", "Gaussian-process model of a hybrid's correction to the bands, 3 runs: 1 s each on 4 vCPUs (Intel Xeon), summing to 3 s.", "HSE06+SOC single point with band energies, 2 runs (12 atoms, 18 k-points, light settings): 3.1 min (bands at 27 k-points) and 3.9 min (bands at 20 k-points) on 16 vCPUs (Intel Xeon).", "BoltzTraP2, band interpolation and Boltzmann transport (12 atoms, 10 bands, 115 irreducible k-points): 5 s on 4 vCPUs (Intel Xeon).", "BoltzTraP2, band interpolation and search for valleys (12 atoms, 10 bands, 115 irreducible k-points): 2 s on 4 vCPUs (Intel Xeon).", "Together these used 2.1 vCPU-hours."]}}